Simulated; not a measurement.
{"formula": "Sr2RhCu", "space_group": "Amm2", "property": "electric field gradients and quadrupole couplings", "method": {"name": "r²SCAN", "program": "dft", "known_error": "In our tests on 74 crystals, 83 quadrupole couplings of various elements lay typically 10% from the measured ones, and within 25% four times in five, though small ones can be far off."}, "notes": ["The gradients are for atoms at rest. Vzz is the tensor's principal value of largest size. A coupling is the size of eQVzz/h, for the isotope's tabulated quadrupole moment Q (Stone, IAEA, INDC(NDS)-0833, 2021). A site's number counts its element's sites in the structure's order."], "caution": "Some of these results are doubtful; see the notes after them.", "structure": {"cell": {"a": 4.356, "b": 4.463, "c": 11.028}, "sites": [["Sr", "2a", 0, 0, 0], ["Sr", "2b", 0.5, 0, 0.2814], ["Rh", "2a", 0, 0, 0.6912], ["Cu", "2b", 0.5, 0, 0.5888]], "relaxed_in": "r²SCAN", "starting_structure": "a calculated one from the Alexandria database"}, "values": {"sites": {"Sr1": {"Vzz_1e21_V_per_m2": 4.08, "asymmetry": 0.46, "isotope": "87Sr", "quadrupole_coupling_size_MHz": 30.1, "highest_NQR_line_MHz": 4.93}, "Sr2": {"Vzz_1e21_V_per_m2": -4.79, "asymmetry": 0.2, "isotope": "87Sr", "quadrupole_coupling_size_MHz": 35.3, "highest_NQR_line_MHz": 5.86}, "Rh": {"Vzz_1e21_V_per_m2": 2.99, "asymmetry": 0.01}, "Cu": {"Vzz_1e21_V_per_m2": -4.33, "asymmetry": 0.61, "Vzz_axis": "along a", "isotope": "63Cu", "quadrupole_coupling_size_MHz": 23.0, "highest_NQR_line_MHz": 12.2}}}, "ground_state": {"method": "r²SCAN", "program": "dft", "energy_above_hull_meV_per_atom": 38, "magnetic_order": "none"}, "notes_on_the_results": {"notes": ["By Löwdin's projections, Cu's d orbitals hold 9.74 electrons, and dxy + dx²−y² − (dxz + dyz)/2 − dz² is +0.05, with z along the axis of Vzz. These counts move charge from anions to cations, so they compare only between sites with like neighbours, and to about 0.03 electron. A positive imbalance makes Vzz more positive, but uneven p orbitals, which aren't counted, often outweigh it.", "At Sr1, Sr2 and Rh, a coarser mesh of k-points may change the gradient by up to a quarter, or by 0.04 × 10²¹ V/m² where it is small.", "The remaining notes are on the crystal's structure and ground state.", "The crystal lies 38 meV per atom above another structure of this formula, one from OQMD in space group R3m."]}, "run_times": {"this_property": ["r²SCAN single point with electric field gradients, 2 runs (4 atoms): 42 s (9,438 k-points) and 44 s (3,960 k-points) on 16 vCPUs.", "r²SCAN single point (4 atoms, 1,944 k-points): 92 s on 4 vCPUs (Intel Xeon).", "Together these used 29 vCPU-minutes."]}}